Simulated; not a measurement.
{"series": "Knocking atoms off bare Mo(100), then modified (added N: 12 in the cell, or 15.2 per nm²), along the normal", "what_changes": "the kicked atoms", "about": "These values are gathered from the members' own records, and the series may have further members that aren't given here. A pair of members is compared in the methods that have both. The methods disagree on it if two put it in opposite orders, each by more than any stated margin, and it's otherwise too close to tell if one is within that margin. Signs are counted likewise. A percentage is null where the mean size is within the margin. Agreement between methods doesn't show that they're right.", "quantities": [{"quantity": "the least kick that takes it off, in eV", "methods_and_checks": ["Molecular dynamics in r²SCAN in VASP, on few k-points, with each threshold found to within 3%. Where surfaces are compared, each has one site, chosen for its few bonds to the host, and beside a foreign atom if any is. It needn't be the easiest site. A group's atoms all get the same velocity, and the threshold for a recoil of just one of them could be quite different. A sample was searched again in other functionals. Three thresholds in r²SCAN were checked against electron-beam damage. A threshold's largest part is the energy to free an atom, which was checked by 24 elements' cohesive energies, without zero-point or spin–orbit terms. In r²SCAN those are a mean of 0.36 eV (6%) off, and the differences between elements 0.51 eV (25%), of which 94% have the right sign. The three thresholds meet the marks that were set beforehand, but those differences miss theirs, of 20%, so a comparison between elemental solids is rough."], "members": [{"member": "MoN from atom 35, with 13 bonds to Mo and N", "note": "Its own record lists doubts.", "r²SCAN": 9.36}, {"member": "N from atom 63, with 3 bonds to Mo", "r²SCAN": 8.08}]}, {"quantity": "the frozen removal energy, in eV", "methods_and_checks": ["In VASP, on few k-points. The energy to take the kicked atoms far away with every atom frozen, theirs and the slab's, as single points on the r²SCAN structure. The slab and the free atoms are each neutral, and each the lowest that a few starting spins led to. The other methods start from r²SCAN's electronic states, and only rVV10 has long-range dispersion. Nothing relaxes, so it's more than a desorption energy. It can't be measured."], "members": [{"member": "MoN from atom 35, with 13 bonds to Mo and N", "note": "Its own record lists doubts.", "r²SCAN": 10.17, "r²SCAN+rVV10": 10.68, "PBEsol": 11.17, "RPBE": 8.67}, {"member": "N from atom 63, with 3 bonds to Mo", "r²SCAN": 7.8, "r²SCAN+rVV10": 7.9, "PBEsol": 8.55, "RPBE": 7.55}], "agreement": {"margin": 0.1, "all methods": {"on_each_member's_sign": {"agree": 2, "disagree": 0}, "on_each_pair's_order": {"agree": 1, "disagree": 0}}, "r²SCAN+rVV10 against r²SCAN": {"on_each_member's_sign": {"agree": 2, "disagree": 0}, "on_each_pair's_order": {"agree": 1, "disagree": 0}, "mean_difference": 0.305, "mean_absolute_difference_as_percent_of_the_mean_size": 3.4, "mean_absolute_difference_in_changes_between_members_as_percent_of_their_mean_size": 17.3}, "PBEsol against r²SCAN": {"on_each_member's_sign": {"agree": 2, "disagree": 0}, "on_each_pair's_order": {"agree": 1, "disagree": 0}, "mean_difference": 0.875, "mean_absolute_difference_as_percent_of_the_mean_size": 9.7, "mean_absolute_difference_in_changes_between_members_as_percent_of_their_mean_size": 10.5}, "RPBE against r²SCAN": {"on_each_member's_sign": {"agree": 2, "disagree": 0}, "on_each_pair's_order": {"agree": 1, "disagree": 0}, "mean_difference": -0.875, "mean_absolute_difference_as_percent_of_the_mean_size": 9.7, "mean_absolute_difference_in_changes_between_members_as_percent_of_their_mean_size": 52.7}}}]}